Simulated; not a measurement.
{"material": "amorphous Al₆₀La₄₀ oxide", "nominal_atomic_percent": {"Al": 24.0, "La": 16.0, "O": 60.0}, "how_its_cells_were_made": "The learned potential PET-MAD-S 1.6 cooled 6 melts of about 100 atoms (starting temperature 3500 to 3800 K) at 76 to 83 K/ps, with its pressure corrected to DFT's, to 45% of their starting temperature, and then to 300 K in a few ps. VASP, in r²SCAN+rVV10 without spin, then relaxed each glass's atoms and volume at 0 K. Springs kept the hot anions from pairing. So fast a quench leaves more disorder than a real glass has, and the composition may really crystallise or unmix.", "cell": "Number 5 of 6. One cell's values scatter about the glass's.", "atoms_in_the_cell": {"Al": 24, "La": 16, "O": 60}, "structure": {"method": "A learned potential's quench, last relaxed in r²SCAN+rVV10 by our DFT code.", "cubic_cell_side_angstrom": 10.974, "positions_angstrom": {"Al": [[5.1, 9.91, 10.3], [8.35, 8.66, 4.59], [5.44, 1.9, 0.48], [2.2, 3.38, 5.97], [2.41, 9.07, 1.55], [7.38, 8.16, 9.94], [10.62, 0.9, 8.02], [3.66, 3.42, 8.85], [1.96, 8.43, 4.98], [5.39, 7.29, 4.66], [1.43, 0.1, 5.67], [8.47, 2.19, 1.78], [10.93, 4.29, 1.29], [5.42, 1.28, 8.39], [5.3, 5.28, 1.69], [6.72, 1.87, 4.27], [4.45, 1.84, 6.0], [4.86, 4.47, 4.52], [2.18, 8.0, 9.98], [4.76, 6.52, 9.82], [10.8, 5.52, 5.55], [3.11, 3.28, 0.77], [4.9, 7.86, 1.47], [8.13, 2.54, 7.32]], "La": [[10.69, 10.1, 3.12], [8.52, 0.18, 10.25], [10.83, 8.36, 7.56], [0.11, 4.32, 8.71], [10.38, 7.24, 0.0], [8.28, 5.79, 3.01], [1.94, 0.39, 10.24], [9.91, 2.58, 4.58], [2.05, 6.12, 2.95], [7.61, 6.33, 7.13], [6.88, 4.21, 10.08], [7.6, 10.41, 6.69], [4.2, 9.35, 7.12], [3.11, 6.19, 7.08], [7.05, 9.87, 2.25], [3.5, 0.41, 3.17]], "O": [[10.38, 5.89, 7.19], [2.51, 2.95, 10.11], [10.66, 5.82, 2.14], [7.89, 4.13, 7.95], [1.2, 0.48, 7.38], [2.91, 10.15, 5.16], [4.87, 3.77, 0.76], [6.58, 8.65, 4.56], [7.74, 2.8, 3.25], [8.5, 8.98, 0.19], [4.43, 5.0, 9.0], [0.88, 9.22, 9.66], [4.5, 2.6, 7.52], [5.91, 0.16, 0.37], [8.93, 8.11, 3.06], [9.99, 3.03, 2.05], [5.18, 2.4, 9.76], [6.6, 9.54, 9.01], [1.62, 8.55, 3.15], [0.46, 9.52, 5.38], [8.73, 8.15, 6.19], [0.69, 3.95, 5.35], [5.3, 2.77, 4.78], [1.72, 4.05, 1.51], [0.99, 6.71, 5.02], [10.18, 4.76, 10.73], [3.72, 7.68, 9.05], [6.49, 6.61, 9.5], [5.36, 0.46, 6.59], [3.4, 4.52, 5.45], [5.93, 8.54, 0.25], [7.32, 2.32, 0.47], [6.15, 5.6, 4.89], [10.69, 1.27, 9.74], [1.61, 10.66, 1.57], [5.39, 7.42, 6.63], [3.34, 9.4, 10.85], [2.79, 1.78, 5.47], [4.36, 6.41, 0.59], [9.48, 10.53, 7.98], [8.62, 10.4, 4.48], [9.89, 2.32, 7.24], [1.16, 6.61, 9.25], [9.27, 4.97, 4.88], [3.58, 7.38, 4.7], [0.58, 0.95, 4.33], [5.74, 6.98, 2.72], [4.2, 4.81, 2.97], [7.02, 5.19, 1.22], [2.22, 3.86, 7.68], [4.08, 9.17, 2.29], [1.77, 7.59, 0.76], [2.18, 8.26, 6.86], [8.86, 7.47, 9.06], [5.89, 0.57, 3.43], [3.73, 1.64, 1.2], [7.74, 1.86, 5.73], [7.24, 1.39, 8.36], [4.32, 10.95, 9.02], [8.85, 0.46, 1.73]]}}, "density": {"method": "The volume that VASP's r²SCAN+rVV10 gave after the learned potential's quench.", "known_error": "It was 4% from the measured density (root mean square) in 45 oxide glasses and dense films.", "g_per_cm3": 4.81}, "thermal_conductivity": {"method": "Calculated by the harmonic theory of Allen and Feldman, in r²SCAN+rVV10 without spin, by our plane-wave PAW DFT code. That relaxed the cell's atoms again at its volume, to 0.003 eV/Å, and found its force constants by perturbation theory, at 500 eV and Γ. They were interpolated to 4×4×4 wavevectors, with the long-ranged forces of the Born charges. A mode's diffusivity sums its couplings to the others by the heat flux, and we gave that sum's delta function a Gaussian's standard deviation of 1.2 meV, which is four spacings of the lower half of the modes. The modes have Bose–Einstein statistics, and the structure is frozen at every temperature. Anharmonicity, the long free paths of sound waves, any electrons' heat and a film's interfaces are left out.", "known_error": "It usually reads low, and it failed its check on films. For about 55 bulk oxide glasses at room temperature, it gave a median 0.8 of the measured value, and 0.65 to 1.1 for eight in ten. About a quarter of those were measured as diffusivities, which we multiplied by our own heat capacities. For 19 oxide and nitride films the median was 0.8 too, but that range was 0.5 to 1.6, and it predicted the changes between one laboratory's films no better than assuming none. In–Zn and In–Ga–Zn oxides read 0.45 to 0.75, and no oxide of Hf or Zr could be checked. Other temperatures are nearly unchecked, and the cold values can be much lower still, as Si₃N₄'s was at 100 K.", "at_300_k_w_per_m_k": 0.861, "along_x_y_and_z_at_300_k_w_per_m_k": [0.83, 0.849, 0.904], "by_temperature_w_per_m_k": {"100 K": 0.396, "150 K": 0.571, "200 K": 0.701, "250 K": 0.794, "300 K": 0.861, "400 K": 0.945, "500 K": 0.992, "600 K": 1.02}}, "dielectric_response": {"method": "Perturbation theory in r²SCAN+rVV10 by our DFT code, on a shifted 2×2×2 mesh, with the ions' part from the harmonic modes at Γ. One soft mode can dominate that part in a cell.", "known_error": "These weren't themselves checked against measurements. In 356 oxide cells both constants were a median 2% above those of a method in VASP, whose static constant erred by about 25% against measured oxides. That one was 1.6 to 1.8 times too high for five of nine films with much La or Zr, and only 0.4 to 0.6 of the four highest measured constants, those of Nb₂O₅, SrTa₂O₆, LaLuO₃ and a bismuth borate.", "electronic_dielectric_constant": 3.5, "static_dielectric_constant": 17.5, "mean_born_charges_e": {"Al": 2.7, "La": 4.01, "O": -2.15}}, "run_times": ["r²SCAN+rVV10 relaxation, perturbation theory with a field and Allen–Feldman sums in our DFT code (100 atoms): 577 s on 16 vCPUs (AMD EPYC)."]}